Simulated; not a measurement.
{"formula": "BiInSe2", "space_group": "R3m", "property": "band gap under pressure", "method": {"name": "r²SCAN+rVV10, from cells of slightly less and more volume with the shape and atoms relaxed, at 0 K", "program": "dft", "known_error": "In our tests of r²SCAN on nine mostly stiff crystals without moments, the gap's dE/d ln V was on average 1.0 eV from the measured one and its dE/dP 7 meV per GPa, though a soft crystal's error per GPa can be many times that."}, "notes": ["The remaining notes are on the crystal's structure and ground state.", "The ground state's two gaps alone don't show whether spin–orbit coupling has inverted the bands.", "Without spin–orbit coupling, the gap in r²SCAN+rVV10 of a compound of Pb, Bi or Po can be far wider than the real one, as it is in PbTe and Bi₂Te₃.", "With spin–orbit coupling a gap in r²SCAN+rVV10 is usually too narrow, unless the bands are inverted, so it needn't be nearer the real one than the gap without."], "caution": "Some of these results are doubtful; see the notes after them.", "structure": {"cell": {"a": 4.157, "c": 23.44}, "sites": [["Bi", "3a", 0, 0, 0], ["In", "3a", 0, 0, 0.1759], ["Se", "3a", 0, 0, 0.4023], ["Se", "3a", 0, 0, 0.5879]], "relaxed_in": "r²SCAN+rVV10", "starting_structure": "a calculated one from the Alexandria database"}, "values": {"gap_slope_with_pressure_meV_per_GPa": -195, "gap_slope_with_log_volume_eV": 5.62, "least_direct_gap_slope_with_log_volume_eV": 5.62, "hydrostatic_bulk_modulus_GPa": 28.8}, "ground_state": {"method": "r²SCAN+rVV10", "program": "dft", "energy_above_hull_meV_per_atom": 115, "band_gap_eV": 0.53, "band_gap_with_spin_orbit_eV": 0.21, "magnetic_order": "none"}, "notes_on_the_results": {"notes": ["With 2% less and more volume (steps of 0.02 in ln V), and the shape and atoms relaxed, the pressure changes by +0.62 and −0.53 GPa, which is a bulk modulus of 28.8 GPa. Each 1% of volume changes a by 0.23% and c by 0.53%.", "The r²SCAN+rVV10 gap changes by −115 meV when squeezed and by +110 meV when stretched, so dE/d ln V is 5.62 eV and dE/dP is −195.4 meV per GPa.", "The gap stays direct, so the least direct gap has nearly the same slope.", "Spin–orbit coupling more than halves the gap in r²SCAN+rVV10, so these values, which leave it out, may be far off.", "The remaining notes are on the crystal's structure and ground state.", "Another structure of this formula, one built by analogy with a form of TlBiSe₂, in space group R-3m, lies 26 meV per atom below the crystal."]}, "run_times": {"this_property": ["r²SCAN+rVV10 relaxation in a fixed cell, 7 runs (4 atoms, 392 k-points): from 12 s (1 step) to 26 s (4 steps) on 4 vCPUs (AMD EPYC), summing to 2.1 min.", "r²SCAN+rVV10 single point with band energies, 3 runs (4 atoms, 242 k-points, bands at 41 k-points): 9 to 10 s each on 4 vCPUs (AMD EPYC), summing to 29 s.", "Together these used 10 vCPU-minutes."]}}